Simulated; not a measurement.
{"formula": "RbSb(SO4)2", "space_group": "R32", "property": "refractive index and optical absorption", "method": {"name": "r²SCAN with spin–orbit coupling, by independent particles, with the shift that would give HSE06's gap without the coupling, and without excitons, local fields or phonons", "program": "dft", "known_error": "In our tests it missed 15 measured gaps of compounds of Tl, Pb or Bi by 0.4 eV on average, mostly too low, and eight refractive indices were 4% too high."}, "notes": ["Each transition is smeared by 0.1 eV, which limits how well an onset is placed.", "The remaining notes are on the crystal's structure and ground state.", "The gap in r²SCAN is typically 20 to 30% too narrow, by our tests.", "With spin–orbit coupling a gap in r²SCAN is usually too narrow, so it needn't be nearer the real one than the gap without."], "structure": {"cell": {"a": 4.993, "c": 25.669}, "sites": [["Rb", "3a", 0, 0, 0], ["Sb", "3b", 0, 0, 0.5], ["S", "6c", 0, 0, 0.2438], ["O", "6c", 0, 0, 0.3002], ["O", "18f", 0.0083, 0.7236, 0.2234]], "relaxed_in": "r²SCAN", "starting_structure": "a calculated one, made by putting other elements into a structure from the Materials Project or the Crystallography Open Database and relaxing it with the learned potential PET-OMat"}, "values": {"refractive_index_at_long_wavelengths": 1.75, "electronic_permittivity": 3.07, "refractive_index_at_589_nm": 1.79, "refractive_index_at_589_nm_by_polarisation": {"across c": 1.78, "along c": 1.8}, "birefringence_at_long_wavelengths": 0.029, "birefringence_at_589_nm": 0.027, "abbe_number": 29, "onset_of_direct_absorption_at_1_per_μm_eV": 4.96, "onset_above_band_gap_eV": 0.05, "onset_of_direct_absorption_at_10_per_μm_eV": 4.96, "direct_absorption_at_589_nm_per_μm": 0, "efficiency_of_an_ideal_solar_cell_0.5_μm_thick_by_direct_absorption_percent": 0.0}, "ground_state": {"method": "r²SCAN", "program": "dft", "energy_above_hull_meV_per_atom": 54, "magnetic_order": "none"}, "notes_on_the_results": {"notes": ["Every transition is moved up by 0.88 eV, which without the coupling would make the least direct gap 5.23 eV, as in HSE06. The coupling narrows r²SCAN's least direct gap by 0.27 eV, to 4.08 eV, which the shift makes 4.96 eV. It narrows r²SCAN's band gap by 0.31 eV, and the same change turns the 5.22 eV in HSE06 into 4.91 eV.", "Up to 12 eV, the mean ε₂, smoothed by 0.1 eV, has 6 peaks, of which the lowest in energy and the most prominent are 3.1 at 5.1 eV, 3.2 at 5.6 eV, 3.2 at 6.8 eV and 2.9 at 8.0 eV.", "Without the coupling, by the same functional and shift, absorption would reach 1 per μm at 5.23 eV, which is 0.01 eV above its band gap of 5.22 eV; the index at 589 nm would be 1.78; the Abbe number would be 30.3; a film's efficiency would be 0.0%.", "The onsets share the error of HSE06's gap. In our tests on crystals other than halides to which it gave 4 to 6 eV, HSE06 missed 14 measured band gaps by 0.4 eV on average, nearly always too narrow, and 28 edges of absorption by as much, either way.", "The remaining notes are on the crystal's structure and ground state.", "The crystal lies 54 meV per atom above another structure of this formula, one built by analogy with a form of KSbS₂O₈, in space group P2_1/c."]}, "run_times": {"this_property": ["r²SCAN single point (12 atoms, 50 k-points): 13 s on 4 vCPUs (Intel Xeon).", "HSE06 single point with band energies (12 atoms, 32 k-points, bands at 4 k-points): 20 s on 16 vCPUs (AMD EPYC).", "r²SCAN+SOC single point with band energies (12 atoms, 50 k-points, with a search for the band edges over many further k-points): 18 s on 16 vCPUs (Intel Xeon).", "r²SCAN+SOC single point with independent-particle optics (12 atoms, 108 k-points, 6,912-point k-mesh for the optics, 162 bands): 8.6 min on 16 vCPUs (Intel Xeon).", "r²SCAN single point with independent-particle optics (12 atoms, 108 k-points, 6,912-point k-mesh for the optics, 81 bands): 2.2 min on 16 vCPUs (Intel Xeon).", "r²SCAN single point with independent-particle optics (12 atoms, 108 k-points, 81 bands, k·p interpolation between the k-points): 28 s on 4 vCPUs (Intel Xeon).", "Together these used 3.1 vCPU-hours."]}}